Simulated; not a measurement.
{"formula": "Ta2O5", "space_group": "C2", "property": "pair of antisites", "of": {"defect": "O and Ta on each other's sites", "charge": 0}, "method": {"name": "r²SCAN supercell, relaxed in a fixed cell", "program": "dft", "known_error": "It wasn't checked against measurement; in seven tests a larger cell changed it by up to 0.34 eV, and may change it by more where the two atoms aren't neighbours or leave their sites."}, "notes": ["Only the neutral defect was calculated, though in a crystal with a gap a charged one may cost less.", "An element's sites are numbered in the order in which the structure lists them.", "The values leave out spin–orbit coupling.", "The remaining notes are on the crystal's structure and ground state.", "The gap in r²SCAN is typically 20 to 30% too narrow, by our tests."], "caution": "The crystal's structure or ground state is in some doubt; see the notes after the results.", "values": {"energy_to_exchange_two_nearby_atoms_eV": null}, "structure": {"cell": {"a": 6.028, "b": 5.129, "c": 5.768, "beta": 118.21}, "sites": [["Ta", "4c", 0.1906, 0, 0.7938], ["O", "2a", 0, 0.7608, 0], ["O", "4c", 0.0751, 0.3295, 0.8522], ["O", "4c", 0.1751, 0.9763, 0.4597]], "relaxed_in": "r²SCAN", "starting_structure": "a calculated one from the Materials Project"}, "ground_state": {"method": "r²SCAN", "program": "dft", "energy_above_hull_meV_per_atom": 413, "magnetic_order": "none"}, "notes_on_the_results": {"notes": ["Its energy isn't settled. Of the 23 atoms over 5.0 Å away, it moves 18 by more than the 0.5 Å that is allowed. The largest such move is O's 1.82 Å, so the supercell may be too small for it, or the crystal unstable. The crystal itself has a lower form, into which the defect lets it relax. With both atoms back on their own sites, the supercell of 84 atoms relaxes to 207 meV per atom under the crystal, or 17.35 eV in all. There O has moved furthest, by 2.59 Å, and to within 0.1 Å the space group is P1. In a supercell of 84 atoms that repeats every 10.3 Å, the calculation gave −0.05 eV for the exchange of O1–Ta (2.14 Å). The swap is set against the supercell relaxed without it, which lies 17.35 eV under the undistorted crystal. A lone swap's energy in this crystal may be very different, so nothing here counts as a value. A learned potential (PET-OMat) finds the crystal itself ready to distort, as DFT does, so DFT started from the undistorted crystal. Other minima weren't looked for, and one may be lower.", "The remaining notes are on the crystal's structure and ground state.", "The crystal lies 413 meV per atom above another structure of this formula, one built by analogy with a form of Nb₂O₅, in space group C2/c."]}, "run_times": {"this_property": ["The learned potential PET-OMat, relaxations of a supercell with an antisite pair (84 atoms, 6 defect positions): 2.6 min on 16 vCPUs (AMD EPYC).", "r²SCAN relaxation in a fixed cell, 7 runs (84 atoms, 6 k-points): from 80 s (16 steps) to 2.7 min (36 steps) on 16 vCPUs (AMD EPYC), summing to 14 min.", "r²SCAN single point, 14 runs (84 atoms): from 33 s (6 k-points, spin-polarised) to 56 s (16 k-points) on 16 vCPUs (AMD EPYC), summing to 9.5 min.", "r²SCAN single point, 2 runs (7 atoms): 5 s (72 k-points) and 15 s (192 k-points) on 4 vCPUs.", "Together these used 7.0 vCPU-hours.", "Its runs, timed or not, include those on the perfect crystal."]}}